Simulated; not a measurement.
{"formula": "Fe10OF19", "space_group": "Amm2", "property": "relaxed structure and formation energy", "method": {"name": "r²SCAN+U (U = 2.5 eV on Fe)", "program": "dft", "known_error": "On oxides and halides with a U in our tests, it missed measured formation enthalpies by 0.03 eV per atom and volumes by 1% on average. Its competing phases and elements may have used any of our builds. Put on one zero, their energies agreed within 0.13 meV per atom in nine of ten, but about one magnetic run in fifty ended in another state."}, "notes": ["A learned potential took the relaxation's first steps, and DFT finished it. No distortion of lower symmetry was looked for, except any that an order of spins or orbitals brings, so the crystal may be unstable against one.", "The hull is built from a list of measured and predicted phases of these elements, in the same method. Most of those were relaxed by a learned potential and then loosely by DFT, which in a few left the potential's cell as it was.", "The energies of the metals with a U, and of O₂, F₂ and Cl₂, each have a shift that is fitted to measured formation enthalpies.", "In our tests on fluorides of Cr and Co, the method favoured the metal's higher valence by about 0.2 eV per metal atom, which bears on the energy above the hull.", "A label such as Fe1 counts that element's sites, in the structure's order.", "The formation energy is relative to Fe's fitted energy, O₂'s fitted energy and F₂'s fitted energy.", "Our list of phases has no other structure of this formula, so none was compared.", "In our tests on five chlorides and bromides, the gap in r²SCAN with a U was up to 1.5 eV too narrow. We have tested no fluoride, whose gap may be several eV too narrow.", "r²SCAN+U can choose the wrong magnetic order, or give one to a crystal that really has none."], "caution": "Some of these results are doubtful; see the notes after them.", "values": {"formation_energy_eV_per_atom": -2.485, "energy_above_hull_meV_per_atom": 11, "band_gap_eV": 0.77, "density_g_per_cm3": 4.29, "volume_Å3_per_atom": 12.07, "magnetic_order": "ferrimagnetic", "kind_of_order_is_decided_in_this_method": true, "net_moment_μB_per_formula_unit": 1.0, "dimensions_of_bonding": 3, "is_polar": true, "nearest_neighbours_Å": {"Fe–O": 1.94, "Fe–F": 1.98}, "neighbours": {"Fe1": "1 O at 1.98 Å and 5 F (1 at 2.10 and 4 at 2.12 Å) [FeOF₅ octahedron, angles 79 to 100°]", "Fe2": "2 O at 1.94 Å and 4 F (2 at 1.98 and 2 at 2.22 Å) [FeO₂F₄ octahedron, uneven bonds, angles 76 to 114°]", "Fe3, Fe4, Fe5 and Fe6": "6 F at 1.98 to 2.13 Å [FeF₆ octahedron, angles 79 to 101°]", "O": "3 Fe (2 at 1.94 and 1 at 1.98 Å)", "F1": "3 Fe (1 at 2.10 and 2 at 2.22 Å)", "F2, F3, F4, F5, F6, F7, F8, F9 and F10": "3 Fe at 1.98 to 2.13 Å"}, "shortest_distances_of_other_pairs_Å": {"Fe–Fe": 3.25}, "lowest_mixture_of_other_formulas": [{"formula": "FeF2", "space_group": "P4_2/mnm", "share_of_atoms": 0.9, "formation_energy_eV_per_atom": -2.537, "structure_is_from": "the Materials Project"}, {"formula": "Fe2O3", "space_group": "R-3c", "share_of_atoms": 0.056, "formation_energy_eV_per_atom": -1.703, "structure_is_from": "the Materials Project"}, {"formula": "FeF3", "space_group": "R-3c", "share_of_atoms": 0.044, "formation_energy_eV_per_atom": -2.638, "structure_is_from": "the Materials Project"}], "energy_above_that_mixture_meV_per_atom": 11}, "structure": {"cell": {"a": 3.255, "b": 33.456, "c": 6.652}, "sites": [["Fe", "2a", 0, 0, 0], ["Fe", "2b", 0.5, 0, 0.4568], ["Fe", "4d", 0, 0.0994, 0.494], ["Fe", "4d", 0, 0.2, 0.9953], ["Fe", "4e", 0.5, 0.0999, 0.9928], ["Fe", "4e", 0.5, 0.1997, 0.4949], ["O", "2a", 0, 0, 0.2974], ["F", "2a", 0, 0, 0.6838], ["F", "4d", 0, 0.099, 0.1956], ["F", "4d", 0, 0.1013, 0.7918], ["F", "4d", 0, 0.2001, 0.2946], ["F", "4d", 0, 0.1995, 0.696], ["F", "4e", 0.5, 0.0406, 0.9813], ["F", "4e", 0.5, 0.0585, 0.5014], ["F", "4e", 0.5, 0.1397, 0.4908], ["F", "4e", 0.5, 0.1597, 0.998], ["F", "4e", 0.5, 0.2405, 0.9952]], "relaxed_in": "r²SCAN+U (U = 2.5 eV on Fe)", "before_relaxation": {"source": "a calculated one from the Materials Project", "space_group": "Amm2", "cell": {"a": 3.27, "b": 34.164, "c": 6.803}, "sites": [["Fe", "2a", 0, 0, 0], ["Fe", "2b", 0.5, 0, 0.4597], ["Fe", "4d", 0, 0.0998, 0.489], ["Fe", "4d", 0, 0.2, 0.9881], ["Fe", "4e", 0.5, 0.1, 0.9879], ["Fe", "4e", 0.5, 0.2001, 0.488], ["O", "2a", 0, 0, 0.3023], ["F", "2a", 0, 0, 0.6819], ["F", "4d", 0, 0.1002, 0.1907], ["F", "4d", 0, 0.1011, 0.7867], ["F", "4d", 0, 0.2001, 0.2872], ["F", "4d", 0, 0.2001, 0.689], ["F", "4e", 0.5, 0.0406, 0.9815], ["F", "4e", 0.5, 0.0588, 0.4954], ["F", "4e", 0.5, 0.1402, 0.4874], ["F", "4e", 0.5, 0.1599, 0.9892], ["F", "4e", 0.5, 0.2402, 0.9881]]}}, "notes_on_the_results": {"notes": ["Through its 1 O and 5 F, Fe1 shares edges with 2 Fe, and corners with 8 Fe (Fe–O/F–Fe 123 to 133°). Through its 2 O and 4 F, Fe2 shares edges with 2 Fe, and corners with 8 Fe (Fe–O/F–Fe 123 to 133°). Through their 6 F, Fe3 to Fe6 each share edges with 2 Fe, and corners with 8 Fe (Fe–F–Fe 129 to 130°).", "Occupations of the d shells' natural orbitals, out of 1 for each spin, with U = 2.5 eV on Fe: Fe1, majority 1.00 × 4, 0.98 and minority 0.99, 0.11, 0.06, 0.04, 0.03; Fe2, majority 1.00, 0.99 × 4 and minority 0.23, 0.20, 0.12, 0.09 × 2; Fe3, majority 1.00 × 3, 0.99 × 2 and minority 0.99, 0.10, 0.06, 0.03 × 2; Fe4, majority 1.00 × 4, 0.99 and minority 0.99, 0.10, 0.06, 0.03 × 2. Other sites are left out.", "The electrons with a U may settle in several states, and this is the lowest that a search found in this cell.", "Whether the band gap is direct is left open, since the calculated cell is nearly 5 copies of a smaller one, whose bands it folds together."]}, "run_times": {"relaxation_and_ground_state": ["The learned potential PET-OMat, first guess at the structure, which DFT may not use (30 atoms): 11 s on 4 vCPUs (AMD EPYC).", "r²SCAN+U single point, 5 runs (30 atoms): from 25 s (50 k-points, light settings) to 1.7 min (35 k-points, spin-polarised) on 4 vCPUs (AMD EPYC), summing to 4.5 min.", "r²SCAN+U single point, 77 runs (spin-polarised): from 19 s (30 atoms, 50 k-points, light settings) to 2.5 min (60 atoms, 30 k-points, light settings) on 16 vCPUs, summing to 44 min.", "r²SCAN+U search for the lowest filling of the orbitals, 2 runs (30 atoms, 15 k-points, spin-polarised, light settings): 1.8 to 15 min each on 4 vCPUs (AMD EPYC).", "r²SCAN+U single point (30 atoms, 35 k-points, spin-polarised): 3.2 min on 4 vCPUs (AMD EPYC).", "r²SCAN+U relaxation, 3 runs (spin-polarised): from 55 s (30 atoms, 50 k-points, 6 steps) to 1.9 min (60 atoms, 45 k-points, 5 steps) on 16 vCPUs (AMD EPYC), summing to 3.8 min.", "r²SCAN+U single point with band energies, 2 runs (30 atoms, 120 k-points, spin-polarised): 59 s (bands at 19 k-points) and 75 s (bands at 89 k-points) on 16 vCPUs (AMD EPYC).", "Together these used 15 vCPU-hours."]}}